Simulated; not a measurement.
{"formula": "Ti4Co2AgIn4", "space_group": "P2/m", "property": "relaxed structure and formation energy", "method": {"name": "r²SCAN", "program": "dft", "known_error": "On magnetic metals in our tests, it missed measured formation enthalpies by 0.08 eV per atom and volumes by 2% on average. Its competing phases and elements may have used any of our builds. Put on one zero, their energies agreed within 0.13 meV per atom in nine of ten, but about one magnetic run in fifty ended in another state."}, "notes": ["A learned potential took the relaxation's first steps, and DFT finished it. No distortion of lower symmetry was looked for, except any that an order of spins or orbitals brings, so the crystal may be unstable against one.", "The hull is built from a list of measured and predicted phases of these elements, in the same method. Most of those were relaxed by a learned potential and then loosely by DFT, which in a few left the potential's cell as it was.", "In our tests the cohesive energies of 22 transition metals missed by 0.4 eV per atom on average, and a compound carries its elements' errors in proportion.", "The states at the Fermi level are averaged over about 0.1 eV.", "A label such as Ti1 counts that element's sites, in the structure's order.", "Our list of phases has no other structure of this formula, so none was compared.", "r²SCAN puts the magnetic metals Cr, Fe and Co too low in energy beside many of their compounds, so one that has been made can seem unstable, most of all where that element is among its competing phases. In our tests, the formation energies of CoSb, Co₂P, Zr₂Co, HfCo₂, FeGe, FeSi and Cr₃Si lay about 0.1 to 0.2 eV per atom above measured ones, but those of Pt's alloys with Cr or Fe (CrPt₃, FePt, FePt₃ and Fe₃Pt) lay about as far below.", "r²SCAN can give a metal moments that are too large, or that the real one lacks, and can choose the wrong order."], "values": {"formation_energy_eV_per_atom": -0.251, "energy_above_hull_meV_per_atom": 36, "cohesive_energy_eV_per_atom": 3.95, "band_gap_eV": 0.0, "states_at_fermi_level_per_eV_per_atom": 0.51, "unenhanced_sommerfeld_coefficient_mJ_per_K2_per_mol_of_atoms": 1.2, "density_g_per_cm3": 7.52, "volume_Å3_per_atom": 17.6, "magnetic_order": "antiferromagnetic", "kind_of_order_is_decided_in_this_method": true, "net_moment_μB_per_formula_unit": 0.0, "dimensions_of_bonding": 3, "is_polar": false, "nearest_neighbours_Å": {"Ti–Co": 2.43, "Co–In": 2.75, "Ag–In": 2.77}, "neighbours": {"Ti1": "4 Co (2 at 2.50 and 2 at 2.54 Å), 6 In (2 at 3.06, 2 at 3.09 and 2 at 3.13 Å) and 3 Ti (2 at 3.07 and 1 at 3.12 Å)", "Ti2": "2 Co at 2.43 Å (78° apart), 6 In (2 at 2.94, 2 at 3.01 and 2 at 3.02 Å), 2 Ag at 3.06 Å and 2 Ti at 3.07 Å", "Co": "6 Ti (2 at 2.43, 2 at 2.50 and 2 at 2.54 Å), 1 Co at 2.51 Å and 2 In at 2.75 and 2.79 Å", "Ag": "4 In (2 at 2.77 and 2 at 2.86 Å), 4 Ti at 3.06 Å and 2 Ag at 3.07 Å", "In1": "1 Co at 2.79 Å, 1 Ag at 2.86 Å, 6 Ti (2 at 3.01, 2 at 3.09 and 2 at 3.13 Å) and 4 In (2 at 3.07 and 2 at 3.10 Å)", "In2": "1 Co at 2.75 Å, 1 Ag at 2.77 Å, 6 Ti (2 at 2.94, 2 at 3.02 and 2 at 3.06 Å) and 4 In (2 at 3.07, 1 at 3.10 and 1 at 3.24 Å)"}, "lowest_mixture_of_other_formulas": [{"formula": "Ti2In5", "space_group": "P4/mbm", "share_of_atoms": 0.394, "formation_energy_eV_per_atom": -0.251, "structure_is_from": "the Materials Project"}, {"formula": "TiCo", "space_group": "Pm-3m", "share_of_atoms": 0.364, "formation_energy_eV_per_atom": -0.408, "structure_is_from": "the Materials Project"}, {"formula": "TiIn", "space_group": "P4/mmm", "share_of_atoms": 0.139, "formation_energy_eV_per_atom": -0.263, "structure_is_from": "the Materials Project"}, {"formula": "Ag7In", "space_group": "Fm-3m", "share_of_atoms": 0.104, "formation_energy_eV_per_atom": -0.032, "structure_is_from": "Alexandria"}], "energy_above_that_mixture_meV_per_atom": 36}, "structure": {"cell": {"a": 7.24, "b": 3.066, "c": 8.742, "beta": 93.89}, "sites": [["Ti", "2m", 0.3026, 0, 0.5611], ["Ti", "2m", 0.3232, 0, 0.1623], ["Co", "2n", 0.4261, 0.5, 0.366], ["Ag", "1b", 0, 0.5, 0], ["In", "2n", 0.0407, 0.5, 0.3281], ["In", "2n", 0.3346, 0.5, 0.8652]], "relaxed_in": "r²SCAN", "before_relaxation": {"source": "a calculated one, made by putting other elements into a structure from the Materials Project or the Crystallography Open Database and relaxing it with the learned potential PET-OMat", "space_group": "P2/m", "cell": {"a": 7.253, "b": 3.124, "c": 8.74, "beta": 94.63}, "sites": [["Ti", "2m", 0.3049, 0, 0.561], ["Ti", "2m", 0.3225, 0, 0.1703], ["Co", "2n", 0.4239, 0.5, 0.3649], ["Ag", "1b", 0, 0.5, 0], ["In", "2n", 0.0365, 0.5, 0.3303], ["In", "2n", 0.3357, 0.5, 0.8673]]}}, "notes_on_the_results": {"notes": ["The formation energy is relative to ω-Ti (lower in r²SCAN than its usual form), ferromagnetic fcc Co (lower in r²SCAN than its usual form), fcc Ag and tetragonal In."]}, "run_times": {"relaxation_and_ground_state": ["The learned potential PET-OMat, first guess at the structure, which DFT may not use (11 atoms): 8 s on 4 vCPUs (AMD EPYC).", "r²SCAN single point, 17 runs: from 19 s (11 atoms, 48 k-points, spin-polarised) to 4.3 min (22 atoms, 100 k-points, spin-polarised, light settings) on 4 vCPUs, summing to 21 min.", "r²SCAN single point, 5 runs (spin-polarised, light settings): from 10 s (11 atoms, 168 k-points) to 40 s (11 atoms, 192 k-points) on 16 vCPUs, summing to 2.1 min.", "r²SCAN relaxation (11 atoms, 192 k-points, spin-polarised, 6 steps): 73 s on 4 vCPUs (AMD EPYC).", "r²SCAN relaxation (11 atoms, 440 k-points, spin-polarised, 4 steps): 64 s on 16 vCPUs (AMD EPYC).", "r²SCAN single point, 4 runs (22 atoms, spin-polarised, light settings): from 3.4 min to 9.3 min (both of those: 100 k-points) on 4 vCPUs (Intel Xeon 6975P-C), summing to 25 min.", "r²SCAN single point with band energies (11 atoms, 440 k-points, bands at 332 k-points, spin-polarised): 70 s on 16 vCPUs (AMD EPYC).", "Together these used 4.3 vCPU-hours."]}}